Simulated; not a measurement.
{"formula": "Na4AgBr5", "space_group": "Immm", "property": "band gap", "method": {"name": "HSE06, without phonons or spin–orbit coupling, but for the values that name the coupling", "program": "dft", "known_error": "In our tests on 80 compounds of Cu or Ag, HSE06 missed the measured gap by 0.35 eV on average, and was usually too narrow."}, "notes": ["HSE06's band edges were sought on its k-mesh, at points where the ground state's bands lie at or near their edges, and where its own levels pointed to a narrower gap. So a place that symmetry doesn't fix is usually taken from those bands, and is only rough.", "Coordinates of k are in the reciprocal axes of the conventional cell."], "structure": {"cell": {"a": 4.154, "b": 5.861, "c": 20.671}, "sites": [["Na", "4i", 0, 0, 0.199], ["Na", "4i", 0, 0, 0.4012], ["Ag", "2a", 0, 0, 0], ["Br", "2d", 0.5, 0, 0.5], ["Br", "4j", 0.5, 0, 0.0972], ["Br", "4j", 0.5, 0, 0.3]], "relaxed_in": "r²SCAN+rVV10", "starting_structure": "a calculated one, made by putting other elements into a structure from the Materials Project or the Crystallography Open Database and relaxing it with the learned potential PET-OMat"}, "values": {"band_gap_eV": 3.76, "gap_type": "indirect", "valence_top_at": "near k = (0.22, 0.5, 0.5)", "conduction_bottom_at": "Γ", "least_direct_gap_eV": 4.08, "least_direct_gap_at": "Γ", "band_gap_with_spin_orbit_eV": 3.74}, "ground_state": {"method": "r²SCAN+rVV10", "program": "dft", "energy_above_hull_meV_per_atom": 6, "band_gap_eV": 2.99, "magnetic_order": "none"}, "notes_on_the_results": {"notes": ["The gap with spin–orbit coupling is HSE06's, less the 0.02 eV that the coupling takes from the gap in r²SCAN on this structure."]}, "run_times": {"this_property": ["HSE06 single point with band energies (10 atoms, 48 k-points, bands at 4 k-points): 19 s on 16 vCPUs (Intel Xeon).", "r²SCAN single point, 2 runs (10 atoms): 5 s (40 k-points) and 10 s (160 k-points) on 4 vCPUs (AMD EPYC).", "r²SCAN single point with band energies, 2 runs (10 atoms, 40 k-points): 9 s (bands at 35 k-points) and 12 s (bands at 60 k-points) on 4 vCPUs (AMD EPYC).", "r²SCAN+SOC single point with band energies (10 atoms, 40 k-points, with a search for the band edges over many further k-points): 9 s on 16 vCPUs (Intel Xeon).", "Together these used 9.9 vCPU-minutes.", "Of these, the runs added for a study of the band edges with spin–orbit coupling (methods run: r²SCAN, r²SCAN+SOC) used 4.8 vCPU-minutes.", "A calculation may also rest on runs that weren't added for it."]}}